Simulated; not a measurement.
{"formula": "GeSe2", "space_group": "I-42d", "property": "a dopant's or impurity's charge states, levels and formation energy", "of": {"defect": "interstitial O"}, "series": ["Guests between the atoms in GeSe2 (I-42d)", "O between the atoms in different crystals"], "results": {"r²SCAN+rVV10": {"method": {"name": "r²SCAN+rVV10 supercell at one k-point, searched from several starting structures in PBEsol, corrected for its size, and set against HSE06's band edges, with the energies of the states that are stable or nearly so from a larger supercell of 96 atoms", "program": "VASP 6.6.1 for the supercells and the alignment of the band edges, and our DFT code for the host's permittivities, gap in HSE06 and competing phases, with our own scripts for the search, the relaxations and the size correction", "known_error": "As it's run here, against 10 measured levels of interstitials (all in Si or Ge), this method was 0.08 eV off on average, or 7% of the gap (18% at worst), where guessing mid-gap is 27% off. Any that it didn't find in the gap (2) count as at its edge. That passed our mark. The tests of the method as it's run here weren't blind: the calculation, and our rules for which values count, were refined after results on those cases had been seen, though nothing was fitted to them. Formation energies were checked only for 8 interstitial 3d metals in Si, and were 0.43 eV (16%) from measured ones on average, and mostly too low.", "formation_energies": "They are VASP's, all raised by 0.03 eV, which is our DFT code's difference from it on single points at a charge of 0, each with its own elements. That is because VASP's PAW files here are lighter."}, "values": {"host_band_gap_in_HSE06_eV": 2.38, "stable_charges": [2, 0, -2], "further_charges_may_be_stable": true, "transition_levels": [{"charges": "+2/0", "above_valence_band_eV": 0.35, "below_conduction_band_eV": 2.03}, {"charges": "0/-2", "above_valence_band_eV": 1.92, "below_conduction_band_eV": 0.45}], "formation_energy_with_fermi_level_at_valence_band_top_eV": {"+2": 0.9, "+1": 1.33, "0": 1.6, "-1": 3.83, "-2": 5.45}, "formation_energy_with_fermi_level_in_mid_gap_eV": 1.6, "growth_for_these_energies": {"favours_the_defect": "most", "chemical_potentials_from_elements_at_0_K_eV": {"O": -2.4}, "in_equilibrium_with": ["elemental Se", "solid GeO₂ from the Materials Project"]}, "capture_of_a_carrier": {"charge_before": -2, "captures": "hole", "zero_phonon_line_eV": 1.62, "relaxation_energy_eV": 0.82, "mean_phonon_energy_meV": null, "huang_rhys_factor": null, "classical_barrier_to_nonradiative_capture_eV": null, "emission_peak_if_radiative_eV": 0.8, "emission_width_at_300_K_eV": null}}, "bader_charges": {"method": "Bader's partition of r²SCAN+rVV10's density in our DFT code, on VASP's structures and spins, in units of e. They are usually much smaller than formal charges.", "by_the_cell's_charge": {"+2": {"guest": -1.23, "nearest_neighbours": [{"element": "Ge", "count": 2, "mean_charge": 1.36, "in_the_perfect_crystal": 1.01}]}, "0": {"guest": -1.23, "nearest_neighbours": [{"element": "Ge", "count": 2, "mean_charge": 1.36, "in_the_perfect_crystal": 1.01}]}, "−2": {"guest": -1.25, "nearest_neighbours": [{"element": "Ge", "count": 2, "mean_charge": 1.34, "in_the_perfect_crystal": 1.01}]}}}, "second_code": {"method": "Our DFT code repeated the stable states in r²SCAN+rVV10 as single points on VASP's structures and spins, with its own PAW files and its own energies of the elements. It then searched each for a lower electronic state, with the spin free and the atoms held. The structures, the band edges, any change in a larger supercell and any hydrogen-like estimate are taken from the first calculation, so those aren't checked.", "levels_above_valence_band": {"(+2/0)": {"VASP_eV": 0.35, "dft_eV": 0.35, "difference_as_percent_of_the_gap": -0.1}, "(0/−2)": {"VASP_eV": 1.92, "dft_eV": 1.92, "difference_as_percent_of_the_gap": -0.1}}, "formation_energy_from_the_elements_in_mid_gap": {"VASP_eV": -0.83, "dft_eV": -0.8, "difference_as_percent": 3.5}, "search_by_charge": {"+2": "It found no state more than 0.05 eV lower.", "0": "It found no state more than 0.05 eV lower.", "−2": "It found no state more than 0.05 eV lower."}}, "g0w0": {"method": "Our DFT code ran G₀W₀ from r²SCAN, without spin–orbit coupling, on the host's own cell, with a k-mesh of 4×4×4, and on the defect's closed shells, with the supercell's 48 sites and one k-point. A closed shell's quasiparticle gives the level with the atoms held, and our own code corrects that for the cell's size, taking its charge as a point. VASP's energy of the relaxation that follows is added where an electron leaves, and subtracted where one arrives. A level that takes several electrons at once is the mean of its steps. These levels weren't converged in the cell's size or checked against measurements, and a d or f level can depend strongly on the functional from which G₀W₀ starts.", "host's_gap_eV": 2.69, "levels": {"(+2/0)": {"r²SCAN+rVV10's_level_as_percent_of_HSE06's_gap": 15, "G₀W₀'s_level_above_its_valence_band_eV": 0.39, "as_percent_of_its_gap": 15, "steps": [{"from_charge": 2, "to_charge": 1, "G₀W₀'s_level_with_the_atoms_held_eV": 1.33, "r²SCAN+rVV10's_relaxation_energy_in_the_first_supercell_eV": 0.79, "change_in_a_larger_supercell_eV": 0.06}, {"from_charge": 0, "to_charge": 1, "G₀W₀'s_level_with_the_atoms_held_eV": -0.04, "r²SCAN+rVV10's_relaxation_energy_in_the_first_supercell_eV": 0.12, "change_in_a_larger_supercell_eV": 0.11}]}}}}, "HSE06": {"method": {"name": "HSE06 supercell at one k-point, with the atoms relaxed from where r²SCAN+rVV10 left them after a search in PBEsol, and corrected for its size, with r²SCAN+rVV10's changes of energy in a larger supercell of 96 atoms", "program": "Our DFT code, after the semilocal runs in VASP 6.6.1, with our own scripts for the search, the relaxations and the size correction", "known_error": "As it's run here, against 9 measured levels of interstitials (all in Si or Ge), this method was 0.13 eV off on average, or 12% of the gap (28% at worst), where guessing mid-gap is 26% off. Any that it didn't find in the gap (2) count as at its edge. That missed our pass mark, since it lacked over a fifth of the levels. It gave no value for 1 more. The tests of the method as it's run here weren't blind: the calculation, and our rules for which values count, were refined after results on those cases had been seen, though nothing was fitted to them."}, "values": {"host_band_gap_eV": 2.44, "stable_charges": [2, 0, -2], "transition_levels": [{"charges": "+2/0", "above_valence_band_eV": 0.38, "below_conduction_band_eV": 2.06}, {"charges": "0/-2", "above_valence_band_eV": 2.08, "below_conduction_band_eV": 0.37}]}}, "DD-RSH-CAM": {"method": {"name": "DD-RSH-CAM supercell at one k-point, with the atoms relaxed from where r²SCAN+rVV10 left them after a search in PBEsol, and corrected for its size, with r²SCAN+rVV10's changes of energy in a larger supercell of 96 atoms", "program": "Our DFT code, after the semilocal runs in VASP 6.6.1, with our own scripts for the search, the relaxations and the size correction", "known_error": "As it's run here, against 9 measured levels of interstitials (all in Si or Ge), this method was 0.23 eV off on average, or 20% of the gap (54% at worst), and mostly too high, where guessing mid-gap is 26% off. Any that it didn't find in the gap (2) count as at its edge. That missed our pass mark, since it lacked over a fifth of the levels. It gave no value for 1 more. The tests of the method as it's run here weren't blind: the calculation, and our rules for which values count, were refined after results on those cases had been seen, though nothing was fitted to them."}, "values": {"host_band_gap_eV": 2.85, "stable_charges": [2, 0, -2], "transition_levels": [{"charges": "+2/0", "above_valence_band_eV": 0.57, "below_conduction_band_eV": 2.28}, {"charges": "0/-2", "above_valence_band_eV": 2.27, "below_conduction_band_eV": 0.58}]}}}, "formation_energy_from_the_elements_in_mid_gap": {"about": "The guest comes from its element at 0 K, and any atom that it replaces returns to its own, so no compound limits their chemical potentials. The Fermi level is in the middle of HSE06's gap, and each method has its own lowest charge there. The elements have r²SCAN's structures and magnetic orders in each method, but for weak moments and moves worth under 0.05 eV, and any change that r²SCAN found in a larger supercell is added in each. Unless it's noted otherwise, the r²SCAN and rev-vdW-DF2 values are VASP's, shifted by our DFT code's difference from it on single points in r²SCAN. The HSE06 value comes from the same code and supercells as its levels, with no dispersion forces. The rev-vdW-DF2 value comes from single points in VASP on r²SCAN's structures and spins, at each charge within 0.5 eV of the lowest in r²SCAN. HSE06's and rev-vdW-DF2's formation energies haven't been checked against measurements.", "r²SCAN+rVV10": {"program": "VASP, shifted towards our DFT code", "charge": 0, "energy_eV": -0.8}, "HSE06": {"program": "our DFT code", "charge": 0, "energy_eV": -0.58, "by_charge_with_fermi_level_at_valence_band_top_eV": {"+2": -1.35, "0": -0.58, "−2": 3.57}}, "rev-vdW-DF2": {"program": "VASP, shifted towards our DFT code", "charge": 0, "energy_eV": -0.93}, "agreement": {"on_the_sign": "they agree", "spread_eV": 0.35, "spread_as_percent_of_the_mean_size": 45}}, "explaining_quantities": {"about": "These are for the first supercell, and the charges that came out stable, except those whose energy is only an estimate. Each functional relaxes from the last one's structure, and stops once it's predicted to gain under 8 meV more (16 in r²SCAN, after its first step), so distances may be a few hundredths of an Å off its own minimum, or still the last one's. One k-point can split bonds that should be equal, by as much as 6% for a soft centre in a narrow gap, and so a splitting of that size doesn't show a real distortion. A guest's move off its site may be false too. Orbitals are Kohn–Sham ones at the supercell's one k-point, which misses the band edges, and count from that functional's own valence-band top with no correction for the cell's charge, so they aren't transition levels. The nearest atoms needn't all be bonded.", "host_band_edges_on_r²SCAN+rVV10's_structure_with_the_mean_potentials_aligned": {"r²SCAN+rVV10": {"valence_band_top_eV": 0.0, "conduction_band_bottom_eV": 1.8}, "HSE06": {"valence_band_top_eV": -0.28, "conduction_band_bottom_eV": 2.09}}, "host_static_permittivity_in_r²SCAN_principal_values": [9.4, 9.4, 10.5], "r²SCAN+rVV10": {"moments_and_shares": "within VASP's atomic spheres", "by_charge": {"+2": {"nearest_atoms_Å": {"Ge": [1.82, 1.83], "Se": [2.67, 3.09]}, "largest_move_of_a_host_atom_Å": 1.88, "the_cell's_moment_μB": 0, "highest_filled_orbital": {"eV": -0.12, "percent_on_the_guest": 0}, "lowest_empty_orbital": {"eV": 1.16, "percent_on_the_guest": 1}}, "0": {"nearest_atoms_Å": {"Ge": [1.82, 1.82], "Se": [3.2, 3.27]}, "largest_move_of_a_host_atom_Å": 2.46, "the_cell's_moment_μB": 0, "highest_filled_orbital": {"eV": -0.02, "percent_on_the_guest": 0}, "lowest_empty_orbital": {"eV": 2.0, "percent_on_the_guest": 2}}, "-2": {"nearest_atoms_Å": {"Ge": [1.83, 1.83], "Se": [2.88, 2.89]}, "largest_move_of_a_host_atom_Å": 0.55, "the_cell's_moment_μB": 0, "highest_filled_orbital": {"eV": 0.31, "percent_on_the_guest": 19}, "lowest_empty_orbital": {"eV": 2.12, "percent_on_the_guest": 1}}}}, "HSE06": {"moments_and_shares": "Hirshfeld's and Voronoi's, in our DFT code", "by_charge": {"+2": {"nearest_atoms_Å": {"Ge": [1.79, 1.81], "Se": [2.7, 3.06]}, "largest_move_of_a_host_atom_Å": 1.88, "the_cell's_moment_μB": 0, "highest_filled_orbital": {"eV": -0.18, "percent_on_the_guest": 0}, "lowest_empty_orbital": {"eV": 1.83, "percent_on_the_guest": 2}}, "0": {"nearest_atoms_Å": {"Ge": [1.8, 1.8], "Se": [3.23, 3.25]}, "largest_move_of_a_host_atom_Å": 2.5, "the_cell's_moment_μB": 0, "highest_filled_orbital": {"eV": -0.07, "percent_on_the_guest": 0}, "lowest_empty_orbital": {"eV": 2.67, "percent_on_the_guest": 2}}, "-2": {"nearest_atoms_Å": {"Ge": [1.82, 1.82], "Se": [2.9, 2.9]}, "largest_move_of_a_host_atom_Å": 0.55, "the_cell's_moment_μB": 0, "highest_filled_orbital": {"eV": 0.28, "percent_on_the_guest": 4}, "lowest_empty_orbital": {"eV": 2.78, "percent_on_the_guest": 1}}}}, "DD-RSH-CAM": {"moments_and_shares": "Hirshfeld's and Voronoi's, in our DFT code", "by_charge": {"+2": {"nearest_atoms_Å": {"Ge": [1.77, 1.79], "Se": [2.71, 3.06]}, "largest_move_of_a_host_atom_Å": 1.88, "the_cell's_moment_μB": 0, "highest_filled_orbital": {"eV": -0.16, "percent_on_the_guest": 0}, "lowest_empty_orbital": {"eV": 2.23, "percent_on_the_guest": 2}}, "0": {"nearest_atoms_Å": {"Ge": [1.77, 1.78], "Se": [3.23, 3.26]}, "largest_move_of_a_host_atom_Å": 2.49, "the_cell's_moment_μB": 0, "highest_filled_orbital": {"eV": -0.05, "percent_on_the_guest": 0}, "lowest_empty_orbital": {"eV": 3.08, "percent_on_the_guest": 2}}, "-2": {"nearest_atoms_Å": {"Ge": [1.79, 1.8], "Se": [2.88, 2.9]}, "largest_move_of_a_host_atom_Å": 0.56, "the_cell's_moment_μB": 0, "highest_filled_orbital": {"eV": 0.3, "percent_on_the_guest": 2}, "lowest_empty_orbital": {"eV": 3.21, "percent_on_the_guest": 1}}}}}, "structure": {"host": {"relaxed_in": "r²SCAN+rVV10", "relaxed_by": "our DFT code", "cell": {"a": 5.793, "c": 9.642}, "sites": [["Ge", "4a", 0, 0, 0], ["Se", "8d", 0.2477, 0.25, 0.125]], "starting_structure": "a calculated one from the Materials Project"}, "defect_in_r²SCAN+rVV10": {"supercell_vectors_Å": [[-11.586, 0.0, 0.0], [0.0, -11.586, 0.0], [-5.793, -5.793, 9.642]], "the_16_nearest_atoms_from_the_guest_by_charge_Å": {"+2": [["Ge", -0.79, 1.22, 1.09], ["Ge", -0.72, -1.25, -1.13], ["Se", 2.44, -0.13, 1.06], ["Se", 1.4, 2.12, 1.76], ["Se", -2.04, 0.2, -2.45], ["Se", -2.06, 0.01, 2.63], ["Se", 0.98, -2.56, -2.11], ["Se", -2.09, -2.81, 0.0], ["Se", -2.02, 2.95, 0.11], ["Se", 0.74, -2.81, 2.44], ["Se", 0.86, 2.96, -2.33], ["Ge", 2.37, -1.21, -3.5], ["Ge", -0.65, -4.27, 1.22], ["Se", 3.77, -2.56, 0.1], ["Ge", -0.55, 4.39, -1.1], ["Se", 3.87, 0.29, -2.44]], "0": [["Ge", -0.83, 1.26, 1.02], ["Ge", -0.67, -1.31, -1.07], ["Se", 2.62, -0.11, 1.83], ["Se", -2.08, -0.09, 2.52], ["Se", -1.98, -0.1, -2.64], ["Se", -2.2, 2.73, -0.23], ["Se", 0.97, -2.73, -2.01], ["Se", -2.1, -2.88, 0.02], ["Se", 0.48, 2.8, 2.23], ["Se", 0.83, 2.8, -2.37], ["Se", 0.78, -2.99, 2.35], ["Ge", 1.82, 1.34, 3.51], ["Ge", 2.4, -1.42, -3.39], ["Se", 3.85, 0.04, -2.24], ["Ge", -0.68, 4.24, -1.25], ["Ge", -0.69, -4.41, 1.18]], "-2": [["Ge", 1.04, -1.1, -1.03], ["Ge", 1.1, 1.07, 1.01], ["Se", -0.07, 0.03, -2.88], ["Se", 0.04, -0.09, 2.89], ["Se", 2.93, -0.04, -0.04], ["Se", -2.98, -0.05, -0.04], ["Se", -0.09, 3.01, 0.1], ["Se", -0.14, -3.06, -0.18], ["Ge", -1.53, 1.39, 3.74], ["Ge", -1.55, -1.47, -3.82], ["Se", 2.7, 2.7, 2.33], ["Se", 2.65, -2.74, -2.41], ["Se", 2.81, -2.88, 2.28], ["Se", 2.83, 2.84, -2.34], ["Ge", 1.39, 4.3, -1.13], ["Ge", 1.36, -4.33, 1.08]]}}}, "notes": {"on all the methods": ["Charges from +4 to −2 were calculated, in a supercell of 48 atoms whose images lie 11.6 Å apart. There, at one mean-value k-point, away from Γ, VASP relaxed 105 defect structures with PBEsol, and then, with r²SCAN+rVV10, the best at each charge that the defect held. A relaxation stops, often at its first step in the second functional, once it is predicted to gain under 4 meV more in the first or 8 meV in the second (16 after its first step), and that gain is counted. One that runs out of steps may have up to 50 meV left. The size correction (after Kumagai and Oba) uses a static permittivity of 9.4 to 10.5 by axis. Of the structures in PBEsol, 60 began from random places, at charges of +2, +1, 0, −1 and −2, and five of these came to no usable end. Where PBEsol left other forms near the best there, the lowest few were relaxed in r²SCAN+rVV10 too. Last, seven in PBEsol began from the best structure of a nearby charge. That stage found no clearly lower state that is counted. Since the first supercell's size can decide between close structures, five more of them, at charges of 0 and −2, were relaxed in r²SCAN+rVV10 in a larger one too. For the charge −2 such a structure lies 0.18 eV (8% of HSE06's gap) below the earlier choice there, and 0.16 eV above it in the first supercell. It takes that one's place in both cells. A structure that was replaced didn't go on to the hybrids, in which it could be the lower.", "Only its likeliest places and some random ones were calculated, so a lower one may have been missed.", "A guest that takes a host atom's site, and leaves that atom between the others, can count as this defect too, but the search often misses such forms. The values aren't compared with those of the two as separate defects, which may cost less.", "At a charge of 0 it has pushed one Se so far that it may have taken that atom's site, and left that atom as the interstitial. The two may then cost less apart.", "Only the nearest neighbours are listed, so longer bonds may be left out.", "Every value leaves out spin–orbit coupling, which in r²SCAN+rVV10 narrows the host's gap by 0.06 eV (4%).", "The host was relaxed with its symmetry kept. On a coarser k-mesh that both codes took, VASP's gap with the supercell's PAW files differs from our DFT code's in HSE06 by +0.000 eV (+0.0%), and in DD-RSH-CAM by −0.019 eV (−0.7%).", "DD-RSH-CAM's share of exact exchange comes from the electronic permittivity in r²SCAN, and wasn't made self-consistent. Fitted to the screening in the random-phase approximation on r²SCAN's bands, its inverse range is 1.19 Å⁻¹.", "The search can still miss a lower structure. In 91 settled defects of a random sample, twelve further random starting structures at each charge that they held lowered the least energy at some Fermi level by over 0.1 eV in 11, in r²SCAN's first supercell. The median of those falls was 0.4 eV (17% of the gap), and the largest 1.9 eV. Counting unstable charges too, 27 of 424 states fell by over 0.1 eV. This record's values include no such further random structures.", "To scale any error here, 0.1 eV is 4.2% of this crystal's gap in HSE06. The tests and other runs of ours that the methods' notes cite mostly used earlier builds of the programs."], "on r²SCAN+rVV10": ["Aligned by the mean electrostatic potential, HSE06's valence-band top lies 0.28 eV below r²SCAN+rVV10's, and its conduction-band bottom 0.29 eV above r²SCAN+rVV10's, whose gap is 1.80 eV with the supercell's settings. Unless it is said below, a deep level stays put while those edges move, so its depth changes by that edge's shift.", "With r²SCAN+rVV10, VASP also relaxed the states that are stable or nearly so in a larger supercell, of 96 atoms whose images lie 15.1 Å apart, and corrected them likewise. That changed their energies by −0.09 eV at +2, −0.03 eV at +1, +0.08 eV at 0, +0.11 eV at −1 and −0.14 eV at −2. The results include those changes, while the structures are the first cell's. Any other charge takes the change of the nearest one that was repeated, or of that one's earlier structure where the larger cell chose another. Counting from the valence-band top, and with the structures that the larger cell chose, the first cell alone gave (+2/0) at 0.27 eV; (0/−2) at 2.03 eV. A still larger cell might move (0/−2) by up to as much again, either way.", "The level (+2/0) takes more than one electron at once, but there the charge +1 lies 0.08 eV higher, so near that a negative U isn't shown. The level (0/−2) takes more than one electron at once (negative U), and there the charge −1 lies 0.30 eV higher.", "At a charge of −2, it has 2 Ge at 1.83 Å. At a charge of 0, it has 2 Ge at 1.82 Å, and one Se atom has moved 2.5 Å away from it, and two Se have formed a bond of 2.33 Å. At a charge of +2, it has 2 Ge at 1.82 Å, and one Se atom has moved 1.9 Å away from it, and two Se have formed a bond of 2.38 Å.", "From its element at 0 K, whatever else that would form, it costs 2.40 eV less.", "At a charge of −2 the defect can capture a hole from the valence-band top, which frees 1.62 eV. The atoms then rearrange, by 26.9 amu^½ Å in mass-weighted distance, and give 0.82 eV to phonons, so the emission peaks at 0.80 eV. That relaxation includes its change of −0.16 eV from the first supercell to the larger one in r²SCAN+rVV10, since that cell changed the two charges' energies unequally. Of the first supercell's 0.98 eV, 0.10 eV is the correction for the cell's size, mostly for the ions' polarisation beyond it. The motion and its forces are only those within the cell. An atom moves by 1.5 Å or more, even to the nearest copy of the final structure. Any error in HSE06's gap passes into these energies. So this capture's relaxation probably includes a step from one well to another, which one pair of parabolas doesn't describe, and no phonon energy, Huang–Rhys factor, barrier or width is given. The two charges' structures weren't found in matching places and orientations, and copies that are alike in the crystal can differ in energy in this supercell at its one k-point. So the final state was relaxed again from its copy nearest the initial structure, and ended 0.06 eV higher. The relaxation above is to the state as first found, and is unsure by at least that difference, which is 7% of it. This capture is at the level (−1/−2), 1.62 eV above the valence-band top and 0.75 eV below the conduction-band bottom. That isn't among the levels above, since the state at a charge of −1 misses being stable by 0.30 eV where it comes nearest. In that state, with one unpaired electron and 52% of the atoms' spin on one Se and one Ge, it has 2 Ge at 1.79 to 1.88 Å, and one Se atom has moved 2.4 Å away from it, and two Se have formed a bond of 2.37 Å. With the atoms held, the captured hole's level lies near its band as the supercell's own run has that, which needn't be at the edge from which these energies count. So it may be mixed with that band's states, which would weaken the forces, and the phonons' energy, the Huang–Rhys factor and any emission's width aren't settled. In our tests of an earlier version of this method in GaN, emission peaks were 0.15 to 0.9 eV too low, or 4 to 26% of its gap.", "With the Fermi level at the valence-band top, the formation energy is 2.94 eV at a charge of +4. By these runs that charge is never stable, and in a larger cell the defect may not keep it.", "O₂ is taken as no richer than at 1000 K and 1 bar, and all else is at 0 K.", "At a charge of +3, where it isn't stable, the last carriers may be the band's own, which only so small a cell holds near the defect.", "The chemical potentials rest on energies at 0 K in r²SCAN+rVV10, by our DFT code, of the elements, the host and any competing phases, each relaxed within its symmetry and searched for lower magnetic states in small cells. Those phases were picked from lists of known and predicted crystals by earlier calculations and learned potentials' estimates, so one may have been missed. Unmeasured cells that seem to be only the host with a little of the guest weren't counted."], "on HSE06": ["Our DFT code then relaxed the perfect cell and eight of the defect's structures in HSE06, on the same lattice but without dispersion forces. The perfect cell's atoms moved by up to 0.03 Å, which gained 0.05 eV, and the defect's structures were given the same moves beforehand. The valence-band top and the gap of 2.44 eV are HSE06's by our DFT code for the crystal's own cell, whose atoms were relaxed likewise, but on a k-mesh and with its symmetry kept. That widened the gap by 0.07 eV.", "At each structure's end our DFT code searched for a lower electronic state, with the net spin free. The atoms were held in that search, so it can miss a state that is lower only once they have moved. For the states that count it found none more than 0.03 eV lower.", "With r²SCAN+rVV10, VASP also relaxed the states that are stable or nearly so in a larger supercell, of 96 atoms whose images lie 15.1 Å apart, and corrected them likewise. That changed their energies by −0.09 eV at +2, −0.03 eV at +1, +0.08 eV at 0, +0.11 eV at −1 and −0.14 eV at −2. HSE06 wasn't run in that cell, and its energies at those charges are given the same changes. A still larger cell might move a level by up to as much again, either way. Any other charge takes the change of the nearest one that was repeated, or of that one's earlier structure where the larger cell chose another.", "As the Fermi level rises through the gap, the defect's charge goes from +2 to 0, then −2. (+2/0) lies 0.38 eV above the valence-band top and 2.06 eV below the conduction-band bottom. It takes more than one electron at once (negative U), and there the charge +1 lies 0.14 eV higher. (0/−2) lies 2.08 eV above the valence-band top and 0.37 eV below the conduction-band bottom. It takes more than one electron at once (negative U), and there the charge −1 lies 0.35 eV higher.", "Counting from the valence-band top, the study from r²SCAN+rVV10's energies, in HSE06's gap of 2.38 eV on r²SCAN's structure, has (+2/0) at 0.35 eV; (0/−2) at 1.92 eV.", "At a charge of −2, it has 2 Ge at 1.82 Å. At a charge of 0, it has 2 Ge at 1.80 Å, and one Se atom has moved 2.5 Å away from it, and two Se have formed a bond of 2.33 Å. At a charge of +2, it has 2 Ge at 1.80 Å, and one Se atom has moved 1.9 Å away from it, and two Se have formed a bond of 2.38 Å.", "In HSE06 some of the charge is in a band at a charge of +4, so that state is left out.", "The defect's own relaxation in HSE06 gained 0.09 eV at +3, 0.07 eV at +2, 0.06 eV at +1, 0.06 eV at 0, 0.06 eV at −1 and 0.05 eV at −2.", "The following capture's numbers are only for information, and aren't settled, since one of its two states isn't counted as stable. At a charge of −2 the defect can capture a hole from the valence-band top, which frees 1.72 eV. The atoms then rearrange, by 27.4 amu^½ Å in mass-weighted distance, and give 1.08 eV to phonons, so the emission peaks at 0.64 eV. That relaxation includes its change of −0.16 eV from the first supercell to the larger one in r²SCAN+rVV10, since that cell changed the two charges' energies unequally. Of the first supercell's 1.24 eV, 0.11 eV is the correction for the cell's size, mostly for the ions' polarisation beyond it. The motion and its forces are only those within the cell. An atom moves by 1.5 Å or more, even to the nearest copy of the final structure. Any error in HSE06's gap passes into these energies. So this capture's relaxation probably includes a step from one well to another, which one pair of parabolas doesn't describe, and no phonon energy, Huang–Rhys factor, barrier or width is given. The two charges' structures weren't found in matching places and orientations, and copies that are alike in the crystal can differ in energy in this supercell at its one k-point. So the final state was relaxed again from its copy nearest the initial structure, and ended 0.06 eV higher. The relaxation above is to the state as first found, and is unsure by at least that difference, which is 5% of it. This capture is at the level (−1/−2), 1.72 eV above the valence-band top and 0.72 eV below the conduction-band bottom. That isn't among the levels above, since the state at a charge of −1 misses being stable by 0.35 eV where it comes nearest. In that state, with one unpaired electron and 52% of the atoms' spin on one Se and one Ge, it has 2 Ge at 1.76 to 1.87 Å, and one Se atom has moved 2.4 Å away from it, and two Se have formed a bond of 2.36 Å.", "HSE06 often makes so wide a gap too narrow, by a few tenths of an eV or, in the widest, by over 2 eV, so levels may lie further from one edge or both than is given, and one just inside the true gap may be missed."], "on DD-RSH-CAM": ["Our DFT code then relaxed the perfect cell and eight of the defect's structures in DD-RSH-CAM, on the same lattice but without dispersion forces. The perfect cell's atoms moved by up to 0.02 Å, which gained 0.07 eV, and the defect's structures were given the same moves beforehand. The valence-band top and the gap of 2.85 eV are DD-RSH-CAM's by our DFT code for the crystal's own cell, whose atoms were relaxed likewise, but on a k-mesh and with its symmetry kept. That widened the gap by 0.09 eV. DD-RSH-CAM's share of exact exchange falls from 100% at short range to 14% at long range, which is the inverse of the crystal's electronic permittivity, and is half way between at 0.4 Å.", "At each structure's end our DFT code searched for a lower electronic state, with the net spin free. The atoms were held in that search, so it can miss a state that is lower only once they have moved. At a charge of +4 it found a state 0.04 eV lower, with a net moment of 0.0 μB, which isn't counted, since a carrier is in a band or a wide orbital there, which gains too much by exchange with itself in so small a cell.", "With r²SCAN+rVV10, VASP also relaxed the states that are stable or nearly so in a larger supercell, of 96 atoms whose images lie 15.1 Å apart, and corrected them likewise. That changed their energies by −0.09 eV at +2, −0.03 eV at +1, +0.08 eV at 0, +0.11 eV at −1 and −0.14 eV at −2. DD-RSH-CAM wasn't run in that cell, and its energies at those charges are given the same changes. A still larger cell might move a level by up to as much again, either way. Any other charge takes the change of the nearest one that was repeated, or of that one's earlier structure where the larger cell chose another.", "As the Fermi level rises through the gap, the defect's charge goes from +2 to 0, then −2. (+2/0) lies 0.57 eV above the valence-band top and 2.28 eV below the conduction-band bottom. It takes more than one electron at once (negative U), and there the charge +1 lies 0.12 eV higher. (0/−2) lies 2.27 eV above the valence-band top and 0.58 eV below the conduction-band bottom. It takes more than one electron at once (negative U), and there the charge −1 lies 0.42 eV higher.", "Counting from the valence-band top, the study from r²SCAN+rVV10's energies, in HSE06's gap of 2.4 eV, has (+2/0) at 0.35 eV; (0/−2) at 1.92 eV. That puts (+2/0) 2.03 eV and (0/−2) 0.45 eV below HSE06's conduction-band bottom.", "At a charge of −2, it has 2 Ge at 1.80 Å. At a charge of 0, it has 2 Ge at 1.78 Å, and one Se atom has moved 2.5 Å away from it, and two Se have formed a bond of 2.32 Å. At a charge of +2, it has 2 Ge at 1.78 Å, and one Se atom has moved 1.9 Å away from it, and two Se have formed a bond of 2.36 Å.", "The defect's own relaxation in DD-RSH-CAM gained 0.15 eV at +4, 0.13 eV at +3, 0.11 eV at +2, 0.10 eV at +1, 0.09 eV at 0, 0.10 eV at −1 and 0.07 eV at −2.", "The following capture's numbers are only for information, and aren't settled, since one of its two states isn't counted as stable. At a charge of −2 the defect can capture a hole from the valence-band top, which frees 1.86 eV. The atoms then rearrange, by 27.1 amu^½ Å in mass-weighted distance, and give 1.03 eV to phonons, so the emission peaks at 0.83 eV. That relaxation includes its change of −0.16 eV from the first supercell to the larger one in r²SCAN+rVV10, since that cell changed the two charges' energies unequally. Of the first supercell's 1.19 eV, 0.11 eV is the correction for the cell's size, mostly for the ions' polarisation beyond it. The motion and its forces are only those within the cell. An atom moves by 1.5 Å or more, even to the nearest copy of the final structure. Any error in DD-RSH-CAM's gap passes into these energies. So this capture's relaxation probably includes a step from one well to another, which one pair of parabolas doesn't describe, and no phonon energy, Huang–Rhys factor, barrier or width is given. The two charges' structures weren't found in matching places and orientations, and copies that are alike in the crystal can differ in energy in this supercell at its one k-point. So the final state was relaxed again from its copy nearest the initial structure, and ended 0.06 eV higher. The relaxation above is to the state as first found, and is unsure by at least that difference, which is 6% of it. This capture is at the level (−1/−2), 1.86 eV above the valence-band top and 0.99 eV below the conduction-band bottom. That isn't among the levels above, since the state at a charge of −1 misses being stable by 0.42 eV where it comes nearest. In that state, with one unpaired electron and 52% of the atoms' spin on one Se and one Ge, it has 2 Ge at 1.73 to 1.84 Å, and one Se atom has moved 2.4 Å away from it, and two Se have formed a bond of 2.37 Å."]}, "run_times": ["HSE06 single point, with a search for lower states, in our DFT code, 2 runs (48 to 49 atoms): 1,014 to 1,280 s each on 8 vCPUs (AMD EPYC, Intel Xeon).", "HSE06 relaxation, with a search for lower states, in our DFT code, 10 runs (48 to 49 atoms): 258 to 5,033 s each on 8 vCPUs (AMD EPYC, Intel Xeon).", "HSE06 band edges of the host in our DFT code, 2 runs (6 atoms): 30 to 36 s each on 16 vCPUs (AMD EPYC).", "HSE06 relaxation of the host's own cell in our DFT code (6 atoms): 11 s on 8 vCPUs (AMD EPYC).", "DD-RSH-CAM single point, with a search for lower states, in our DFT code, 2 runs (48 to 49 atoms): 619 to 1,566 s each on 8 vCPUs (AMD EPYC).", "DD-RSH-CAM relaxation, with a search for lower states, in our DFT code, 10 runs (48 to 49 atoms): 539 to 6,970 s each on 8 vCPUs (AMD EPYC, Intel Xeon).", "DD-RSH-CAM band edges of the host in our DFT code, 2 runs (6 atoms): 42 to 52 s each on 16 vCPUs (AMD EPYC, Intel Xeon).", "DD-RSH-CAM relaxation of the host's own cell in our DFT code (6 atoms): 17 s on 8 vCPUs (AMD EPYC).", "HSE06 single point of a reference in our DFT code (2 atoms): 10 s on 8 vCPUs (AMD EPYC).", "r²SCAN+rVV10 single point, with a search for lower states, in our DFT code, 4 runs (48 to 49 atoms): 59 to 221 s each on 8 vCPUs (AMD EPYC, Intel Xeon).", "r²SCAN+rVV10 single point of a reference in our DFT code (2 atoms): 19 s on 8 vCPUs (AMD EPYC).", "G₀W₀ of the host in our DFT code (6 atoms): 38 s on 16 vCPUs (Intel Xeon).", "G₀W₀ of a doped supercell in our DFT code, 2 runs (49 atoms): 69 to 161 s each on 16 vCPUs (AMD EPYC, Intel Xeon)."]}